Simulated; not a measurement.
{"formula": "KLiRuBr6", "space_group": "P312", "property": "Bader charges", "method": {"name": "r²SCAN+rVV10, with Bader's analysis of the density", "program": "our DFT code", "known_error": "In our tests on over 100 crystals, our DFT code's and VASP's mean charges of an element differed by 0.01 e in the median, and by about 0.3 e at most, in perchlorates, where our DFT code's match a calculation with all the electrons."}, "notes": ["A Bader charge is not an oxidation state: in a salt it's usually smaller, and in an alloy it also counts how the atoms share the space.", "Our own script averages the atoms' charges, and gives any maximum of the density on a bond between two like atoms of a non-metal or metalloid to those atoms.", "The remaining notes are on the crystal's structure and ground state.", "Without a U, the gap in r²SCAN+rVV10 of a compound with moments on an open d shell can be several times too narrow.", "r²SCAN+rVV10 can choose the wrong magnetic order, or give one to a crystal that really has none."], "caution": "The crystal's structure or ground state is in some doubt; see the notes after the results.", "values": {"mean_charges_e": {"K": 0.85, "Li": 0.9, "Ru": 1.13, "Br": -0.48}, "mean_basin_volumes_Å3": {"K": 22.1, "Li": 3.7, "Ru": 14.1, "Br": 37.8}}, "structure": {"cell": {"a": 6.706, "c": 7.002}, "sites": [["K", "1a", 0, 0, 0], ["Li", "1d", "1/3", "2/3", 0.5], ["Ru", "1f", "2/3", "1/3", 0.5], ["Br", "6l", 0.3775, 0.0196, 0.707]], "relaxed_in": "r²SCAN+rVV10", "starting_structure": "a calculated one from the Alexandria database"}, "ground_state": {"method": "r²SCAN+rVV10", "program": "our DFT code", "energy_above_hull_meV_per_atom": 51, "magnetic_order": "antiferromagnetic"}, "notes_on_the_results": {"notes": ["The basins leave out 2% of the cell, where the density is under 0.001 electrons per bohr³.", "The remaining notes are on the crystal's structure and ground state.", "In its magnetic order, a distortion strains the crystal by up to 1.3% and shifts atoms by up to 0.08 Å, which is averaged out in the structure that is given.", "The ground state leaves out spin–orbit coupling, which is strong on Ru, and can change or remove the moments, and with them the order and any gap."]}, "run_times": {"this_property": ["Our DFT code, r²SCAN+rVV10 single point with Bader charges (18 atoms, 96 k-points, spin-polarised): 77 s on 16 vCPUs (Intel Xeon)."]}}